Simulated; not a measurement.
{"formula": "ZrO(SeO4)", "space_group": "C2/c", "property": "orbital make-up of the electronic states", "method": {"name": "r²SCAN, with Löwdin's projections of the states", "program": "our DFT code", "known_error": "In our tests on 61 crystals, our DFT code and VASP agreed within 0.05 eV on a centre and 1 point on a share nine times in ten, but another choice of orbitals often changes a share by 10 to 60% of itself, and typically moves a centre by 0.1 eV, or by 0.3 for an early metal's d and 0.7 for a metal's p."}, "notes": ["Our DFT code projects the states on free atoms' orbitals, made orthogonal by Löwdin's method, and our own script averages over energy, so counts and shares are approximate.", "A shell's centre is the mean energy of the middle 80% of its filled states, over all its element's atoms, and its marks are the means around their 10% and 90% points. Its count includes its share of the bonds, so a formally empty shell has one too.", "What a shell has below the lowest energy that is counted, as in the 2s bands of N, O and F, is left out, so its count can be short.", "Energies are from the valence-band top, and states are counted down to −12 eV. A shell may have gaps between its marks, so its centre is a mean and needn't be a level. Weight in a distant band can pull a mark far out, and the centre too.", "The shares of the highest filled and the lowest empty state are means over any states that are degenerate with them. Those within 0.3 eV can differ, since a flatter band nearby can outweigh that state.", "These states are calculated without spin–orbit coupling, which would split Se 4p.", "The remaining notes are on the crystal's structure and ground state.", "The gap in r²SCAN is typically 20 to 30% too narrow, by our tests."], "caution": "Some of these results are doubtful; see the notes after them.", "structure": {"cell": {"a": 7.975, "b": 7.741, "c": 7.705, "beta": 119.18}, "sites": [["Zr", "4a", 0, 0, 0], ["Se", "4e", 0, 0.3873, 0.25], ["O", "4e", 0, 0.9393, 0.25], ["O", "8f", -0.0093, 0.2697, 0.067], ["O", "8f", 0.1888, 0.511, 0.3402]], "relaxed_in": "r²SCAN", "starting_structure": "a calculated one from the Alexandria database"}, "values": {"filled_shells": {"Zr 4d": {"electrons_per_atom": 1.7, "centre_eV": -3.35, "lower_mark_eV": -7.7, "upper_mark_eV": -0.9}, "Se 4p": {"electrons_per_atom": 1.4, "centre_eV": -6.9, "lower_mark_eV": -7.4, "upper_mark_eV": -4.9}, "O 2p": {"electrons_per_atom": 4.9, "centre_eV": -3.15, "lower_mark_eV": -7.1, "upper_mark_eV": -0.9}}, "shares_within_0.3_eV_of_the_valence_band_top_percent": {"O 2p": 93, "Zr 4d": 1, "the rest": 6}, "shares_within_0.3_eV_of_the_conduction_band_bottom_percent": {"Zr 4d": 32, "O 2p": 27, "Se 4p": 1, "the rest": 40}, "shares_of_the_highest_filled_state_percent": {"O 2p": 94, "the rest": 6}, "shares_of_the_lowest_empty_state_percent": {"Zr 4d": 39, "O 2p": 24, "Se 4p": 1, "the rest": 37}}, "ground_state": {"method": "r²SCAN", "program": "our DFT code", "energy_above_hull_meV_per_atom": 65, "magnetic_order": "none"}, "notes_on_the_results": {"notes": ["The rest of the states lies in shells that aren't named, such as most elements' outer s, or in no orbital, as between the atoms. At the conduction-band bottom it is so large that the named shells are a poor description. Most metals' empty p shells aren't projected on, so their neighbours' counts and shares take in part of that weight."]}, "run_times": {"this_property": ["Our DFT code, r²SCAN single point with density of states (14 atoms, 100 k-points, 1,089-point k-mesh for the density of states): 25 s on 16 vCPUs (AMD EPYC)."]}}